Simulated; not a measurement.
{"material": "amorphous AlN", "defect": "interstitial Cu", "method": "These results are calculated by density functional theory, in the hybrid HSE06 unless a key names another functional. The film is modelled by 6 periodic cells, with no surface, which were chosen from 12 for a low energy and a wide gap. First the learned potential PET-MAD-S 1.6 quenched them from the melt at about 100 K/ps, with springs to keep hot anions from pairing. r²SCAN then aged each by keeping whichever of over 100 local disturbances lowered it, and r²SCAN+rVV10 relaxed it to zero stress. Plain r²SCAN then relaxed its atoms once more. Each site is a random hollow of a cell. The film only relaxes about the defect, and isn't melted or annealed with it, so an impurity that was there during growth may be bonded otherwise. The search can move the defect by a bond or more, and to another place at each charge. Our plane-wave PAW DFT code relaxed each charge at fixed volume and spin, first in r²SCAN (500 eV) from distorted starts and from the neighbouring charges' structures, and then in HSE06 (450 eV) from the best of those, and at some sites also from the bond that two holes make in the cell with nothing added, at the k-point (¼, ¼, ¼), with Γ too for the band edges. Spin–orbit coupling and zero-point motion are left out. Charged cells have Kumagai and Oba's correction, and vertical levels that of Gake et al., both in our own code, with the film's dielectric constants from perturbation theory in r²SCAN, at Γ in one to three of its cells. A carrier that is trapped away from the defect gets a point charge of its own, even in a neutral cell. Where such a neutral has one pair and no spin, the defect's point charge is shifted by the dipole of the ions' moves. With a distant carrier the correction is rough, and can be off by more than the error stated below.", "known_error": "In our tests, mostly on vacancies, H and main-group guests in oxides and nitrides, a site's thermodynamic level in HSE06 moved by 0.05 eV in VASP at the same structures (root mean square), by 0.2 in a cell four times as large, and by 0.2 with 60% more starts, which moved a mean of six sites by 0.1. Most hardly moved, and a few by 1 eV or more. Those starts moved HSE06's vertical levels by 0.4 eV, and formation energies in both HSE06 and r²SCAN by 0.2, apart from two sites in Si₃N₄. Where we compared them, HSE06's gaps of such cells lay from about 1.5 eV under measured ones (SiO₂ and AlN) to about 1 over (Nb₂O₅), so whether a level near an edge is in a real film's gap isn't settled.", "check_against_measurements": "We found no measured level of an identified defect in an amorphous nitride. In HSE06, eleven vertical levels in amorphous oxides were 0.9 eV from measured absorption, photoemission and detrapping energies (root mean square), which misses our bar of 0.6, though an absorption also has the attraction that these leave out. The error in a change was 1.2 eV, against 2.1 for predicting none. HSE06's thermodynamic levels in two silicate glasses failed against redox potentials in melts: under 80% of pairs were in order, and changes were worse than predicting none. A melt compensates each charge and these cells don't, and the errors follow the defect's charge, by about 1 eV for each unit.", "definitions": "A level is the Fermi level at which two relaxed charges are equal in energy, whatever barrier lies between them. A vertical level keeps the atoms of its first charge, and has no attraction between electron and hole. Each method's edges are its own highest filled and lowest empty levels of the same cell with nothing added. They can be tail states, and they and the film's own traps can lie on the miscoordinated atoms that a fast quench leaves. U is the level at which a charge gains an electron less that at which it loses one. It is given only at sites where every carrier is on or beside the defect, and the spin on the Cu changes in both steps with no bond between anions made or broken, so its mean needn't be the difference of the mean levels. A carrier counts as spread if under about half of it lies in a sphere of 15 atoms' volume. So small a cell can't hold a shallow, hydrogen-like state. A state with no unpaired electron is spin-restricted. Each method has its own state of each charge, which is the lowest that it found before any correction, except that one with a spread carrier has to be 0.7 eV lower to count, and one with a carrier trapped elsewhere 0.5 eV. Charges that weren't tried can be lower, as the film itself can trap further carriers. A bond is any contact within 0.45 Å of the covalent radii's sum that no third atom bridges at over 80°. But two cations, or two anions, that have two N or O neighbours in common count as bonded only if they share a filled orbital near the gap. Formation energies have the Fermi level at the method's own valence edge, and exchange atoms with fcc Cu. They leave out what the glass itself gained, where undoing the defect shows a gain. If the Cu held all the change, its formal valence would be the charge. An atom's spin or share is that in its Voronoi cell. Where a state lists contacts between the film's cations, two that have an N or O neighbour in common appear only if they share a filled orbital near the gap. A real bond can be missing from that list.", "charges_tried": ["+3", "+2", "+1", "0", "−1"], "site": "3 of 6", "place_angstrom": [7.41, 6.67, 2.7], "the_host_cells_atoms_by_number_of_bonds_in_r2scan": {"Al": {"4": 52, "5": 2}, "N": {"3": 3, "4": 48, "5": 3}}, "structure_before_relaxing_made_from_the_r2scan_host": {"lattice_angstrom": [[10.705, 0.008, -0.05], [0.007, 10.596, -0.036], [-0.052, -0.034, 10.426]], "positions_angstrom": {"Al1": [0.18, 5.6, 6.19], "Al2": [9.74, 8.95, 0.03], "Al3": [0.81, 7.41, 4.49], "Al4": [8.64, 6.79, 5.51], "Al5": [7.85, 10.58, 8.71], "Al6": [9.98, 5.23, 3.28], "Al7": [3.62, 3.82, 0.92], "Al8": [7.0, 4.4, 2.62], "Al9": [1.84, 9.58, 0.05], "Al10": [10.07, 8.92, 7.12], "Al11": [5.59, 8.86, 8.34], "Al12": [6.46, 2.64, 7.84], "Al13": [5.96, 7.33, 3.9], "Al14": [3.19, 8.7, 2.7], "Al15": [0.47, 6.68, 9.17], "Al16": [4.3, 9.15, 5.43], "Al17": [2.91, 1.41, 4.51], "Al18": [7.41, 5.04, 7.98], "Al19": [2.12, 4.31, 3.84], "Al20": [-0.01, 2.29, 3.28], "Al21": [10.33, 1.39, 9.77], "Al22": [5.8, 7.03, 6.64], "Al23": [6.03, 1.78, 0.34], "Al24": [1.86, 9.56, 5.66], "Al25": [9.73, 3.55, 8.34], "Al26": [4.44, 5.4, 8.62], "Al27": [6.27, 4.8, 10.29], "Al28": [8.94, 8.24, 2.96], "Al29": [2.64, 1.92, 9.81], "Al30": [7.32, 9.58, 5.58], "Al31": [3.19, 8.3, 8.06], "Al32": [1.85, 4.06, 8.41], "Al33": [8.57, 0.94, 3.85], "Al34": [0.53, 4.23, 0.77], "Al35": [9.81, 0.95, 6.47], "Al36": [3.13, 6.24, 6.01], "Al37": [1.28, 0.94, 7.89], "Al38": [5.68, 10.45, 3.06], "Al39": [5.76, 1.91, 4.73], "Al40": [8.4, 3.54, 5.39], "Al41": [3.64, 7.24, 0.07], "Al42": [3.62, 3.23, 6.63], "Al43": [4.62, 9.96, 0.2], "Al44": [8.93, 6.2, 0.75], "Al45": [4.25, 5.97, 2.02], "Al46": [0.58, 10.03, 2.76], "Al47": [4.13, 0.78, 7.37], "Al48": [8.62, 3.26, 1.11], "Al49": [0.91, 7.22, 1.64], "Al50": [5.06, 4.71, 4.13], "Al51": [3.23, 1.11, 2.06], "Al52": [6.83, 8.67, 0.51], "Al53": [8.11, 7.39, 8.66], "Al54": [8.48, 0.32, 1.46], "N55": [9.85, 3.17, 10.23], "N56": [0.58, 10.27, 6.71], "N57": [6.72, 3.4, 0.99], "N58": [0.59, 3.99, 2.74], "N59": [9.0, 1.91, 2.27], "N60": [4.45, 5.41, 0.15], "N61": [7.79, 5.81, 9.69], "N62": [6.46, 10.6, 1.27], "N63": [7.19, 8.9, 9.14], "N64": [4.9, 6.19, 5.27], "N65": [6.61, 1.32, 9.07], "N66": [4.46, 1.24, 3.45], "N67": [10.4, 7.02, 3.04], "N68": [0.54, 9.0, 1.15], "N69": [2.75, 3.11, 5.08], "N70": [5.2, 2.13, 6.54], "N71": [2.11, 7.81, 9.44], "N72": [4.82, 8.82, 3.64], "N73": [5.82, 8.92, 6.45], "N74": [8.43, 8.01, 1.15], "N75": [1.66, 8.97, 3.89], "N76": [5.11, 8.23, 0.43], "N77": [7.69, 7.96, 4.39], "N78": [6.9, 0.4, 4.43], "N79": [9.37, 5.09, 5.05], "N80": [5.91, 5.89, 2.78], "N81": [3.18, 10.01, 1.32], "N82": [4.1, 2.0, 0.57], "N83": [2.02, 3.67, 10.25], "N84": [10.42, 1.91, 7.93], "N85": [4.74, 7.16, 8.19], "N86": [9.12, 0.07, 10.19], "N87": [3.3, 0.11, 5.81], "N88": [2.81, 7.11, 1.82], "N89": [0.28, 5.02, 7.99], "N90": [6.64, 3.56, 4.31], "N91": [1.51, 1.14, 3.07], "N92": [8.14, 3.51, 7.27], "N93": [2.87, 8.1, 6.28], "N94": [10.35, 7.49, 5.97], "N95": [7.57, 6.6, 7.03], "N96": [9.39, 10.05, 2.99], "N97": [3.17, 4.89, 7.42], "N98": [8.66, 4.9, 2.04], "N99": [3.66, 4.38, 2.74], "N100": [1.35, 0.59, 9.76], "N101": [5.85, 4.27, 8.54], "N102": [9.58, 2.03, 4.94], "N103": [4.12, 9.98, 8.68], "N104": [2.76, 2.12, 7.95], "N105": [9.89, 8.01, 8.79], "N106": [0.11, 6.04, 0.43], "N107": [8.57, 10.18, 6.89], "N108": [1.65, 5.79, 4.98], "Cu109": [7.41, 6.67, 2.7]}}, "gap_in_hse06_ev": 3.42, "gap_in_r2scan_ev": 2.65, "levels": [{"charges": "+3/+2", "above_valence_edge_in_hse06_ev": 0.02, "below_conduction_edge_in_hse06_ev": 3.4, "above_valence_edge_in_r2scan_ev": -1.3, "notes_on_hse06": ["Here a carrier lies mainly on the film's atoms beyond the defect's first neighbours at charge +3, in a trap that the film has anyway or that the defect made."]}, {"charges": "+2/+1", "above_valence_edge_in_hse06_ev": 0.18, "below_conduction_edge_in_hse06_ev": 3.25, "above_valence_edge_in_r2scan_ev": -0.25, "notes_on_hse06": ["Here the spin changes on the atoms beside the Cu, and hardly on the Cu itself."]}, {"charges": "+1/0", "above_valence_edge_in_hse06_ev": 3.04, "below_conduction_edge_in_hse06_ev": 0.38, "above_valence_edge_in_r2scan_ev": 2.32, "notes_on_hse06": ["Here a carrier lies mainly on the film's atoms beyond the defect's first neighbours at charge 0, in a trap that the film has anyway or that the defect made."]}, {"charges": "0/−1", "above_valence_edge_in_hse06_ev": 2.77, "below_conduction_edge_in_hse06_ev": 0.66, "above_valence_edge_in_r2scan_ev": 2.24, "notes_on_hse06": ["Here a carrier lies mainly on the film's atoms beyond the defect's first neighbours at charge 0 and −1, in a trap that the film has anyway or that the defect made."]}, {"charges": "+1/−1", "above_valence_edge_in_hse06_ev": 2.91, "below_conduction_edge_in_hse06_ev": 0.52, "above_valence_edge_in_r2scan_ev": 2.28, "notes_on_hse06": ["Here a carrier lies mainly on the film's atoms beyond the defect's first neighbours at charge −1, in a trap that the film has anyway or that the defect made."]}], "vertical_levels": [{"from_charge": "+2", "to_charge": "+1", "above_valence_edge_in_hse06_ev": 1.0, "below_conduction_edge_in_hse06_ev": 2.42}, {"from_charge": "+1", "to_charge": "+2", "above_valence_edge_in_hse06_ev": -0.64, "below_conduction_edge_in_hse06_ev": 4.06, "notes_on_hse06": ["Here it lies within the valence band."]}], "states_in_hse06": [{"charge": "+3", "unpaired_electrons": 0, "carriers": "some trapped elsewhere in the film", "lowest_of_the_charges_tried_at_fermi_levels": "below 0.02 eV", "formation_energy_in_r2scan_ev": 2.2, "correction_included_in_hse06_ev": 2.05, "bonds_of_the_added_Cu": "N at 1.84, N at 1.87, Al at 2.41, Al at 2.44, Al at 2.90 Å", "new_bonds_between_anions": ["N76–N81 at 1.56 Å"], "trapped_pairs": [{"what": "two holes, in a new bond", "mainly_on": [{"atom": "N76", "from_the_added_atom_angstrom": 3.4, "bonds": "N at 1.56, Al at 1.97, Al at 1.98, Al at 2.01 Å"}, {"atom": "N81", "from_the_added_atom_angstrom": 4.6, "bonds": "N at 1.56, Al at 1.93, Al at 1.95, Al at 1.98 Å"}]}], "other_minima": [{"uncorrected_energy_over_this_in_hse06_ev": 0.42, "unpaired_electrons": 2}, {"uncorrected_energy_over_this_in_hse06_ev": 1.14, "unpaired_electrons": 0, "carriers": "on or beside the defect"}], "unpaired_electrons_tried_in_either_method": [0, 2], "starts": {"HSE06": 3, "r²SCAN": 20}, "largest_force_ev_per_angstrom": 0.021, "relaxed_positions_of_atoms_that_moved_over_0.15_angstrom": {"Al11": [5.54, 8.9, 8.12], "Al17": [3.05, 1.51, 4.34], "Al23": [6.19, 1.79, 0.61], "Al41": [3.68, 7.41, -0.02], "Al43": [4.79, 10.77, -0.62], "Al44": [9.06, 6.15, 0.69], "Al47": [3.99, 0.84, 7.11], "Al50": [4.83, 4.43, 4.23], "Al51": [3.39, 0.96, 1.94], "Al52": [6.64, 9.07, 0.59], "Al54": [8.62, 0.33, 1.52], "N62": [6.72, 10.73, 1.46], "N63": [6.98, 8.91, 9.2], "N65": [6.36, 1.16, 9.22], "N66": [4.59, 1.25, 3.32], "N69": [3.24, 3.3, 4.92], "N73": [5.81, 8.81, 6.31], "N76": [4.64, 9.09, 0.4], "N81": [3.45, 9.79, 1.14], "N82": [4.16, 1.84, 0.41], "N87": [3.26, 0.16, 5.59], "N91": [1.66, 1.13, 2.95], "N103": [4.02, 10.04, 8.28], "Cu109": [7.0, 6.97, 1.72]}}, {"charge": "+2", "unpaired_electrons": 1, "carriers": "on or beside the defect", "lowest_of_the_charges_tried_at_fermi_levels": "above 0.02 eV and below 0.18 eV", "formation_energy_in_r2scan_ev": 0.9, "correction_included_in_hse06_ev": 1.07, "bonds_of_the_added_Cu": "N at 1.92, N at 1.94, N at 2.39, Al at 2.56, Al at 2.81 Å", "atoms_with_most_spin": [{"atom": "N76", "spin": 0.65, "from_the_added_atom_angstrom": 1.9, "bonds": "Al at 1.92, Al at 1.92, Cu at 1.94, Al at 1.95 Å"}, {"atom": "Cu109", "spin": 0.14}], "other_minima": [{"uncorrected_energy_over_this_in_hse06_ev": 2.25, "unpaired_electrons": 1, "carriers": "some trapped elsewhere in the film"}], "unpaired_electrons_tried_in_either_method": [1], "starts": {"HSE06": 2, "r²SCAN": 21}, "largest_force_ev_per_angstrom": 0.021, "relaxed_positions_of_atoms_that_moved_over_0.15_angstrom": {"Al42": [3.74, 3.27, 6.73], "Al43": [4.58, 10.17, 0.06], "Al50": [4.81, 4.41, 4.27], "Al52": [6.96, 9.04, 0.44], "N69": [3.21, 3.29, 4.99], "N76": [5.17, 8.33, 0.33], "Cu109": [6.27, 6.95, 1.13]}}, {"charge": "+1", "unpaired_electrons": 0, "carriers": "on or beside the defect", "lowest_of_the_charges_tried_at_fermi_levels": "above 0.18 eV and below 2.91 eV", "formation_energy_in_r2scan_ev": 0.65, "correction_included_in_hse06_ev": 0.37, "bonds_of_the_added_Cu": "N at 1.91, N at 1.98, N at 2.38, Al at 2.65 Å", "unpaired_electrons_tried_in_either_method": [0, 2], "starts": {"HSE06": 2, "r²SCAN": 16}, "largest_force_ev_per_angstrom": 0.012, "relaxed_positions_of_atoms_that_moved_over_0.15_angstrom": {"Al42": [3.74, 3.26, 6.72], "Al50": [4.84, 4.45, 4.24], "Al52": [6.92, 9.01, 0.41], "N69": [3.22, 3.29, 4.99], "N76": [5.19, 8.35, 0.3], "Cu109": [6.25, 7.0, 1.29]}}, {"charge": "0", "unpaired_electrons": 1, "carriers": "some trapped elsewhere in the film", "formation_energy_in_r2scan_ev": 2.97, "correction_included_in_hse06_ev": 0.06, "bonds_of_the_added_Cu": "N at 1.92, N at 1.95, N at 2.47, Al at 2.66 Å", "atoms_with_most_spin": [{"atom": "Al50", "spin": 0.35, "from_the_added_atom_angstrom": 4.0, "bonds": "N at 1.89, N at 1.96, N at 2.06, N at 2.29 Å"}, {"atom": "Al42", "spin": 0.16, "from_the_added_atom_angstrom": 6.8, "bonds": "N at 1.83, N at 1.93, N at 1.97, N at 2.04 Å"}], "other_minima": [{"uncorrected_energy_over_this_in_hse06_ev": 0.41, "unpaired_electrons": 1}], "unpaired_electrons_tried_in_either_method": [1], "starts": {"HSE06": 3, "r²SCAN": 19}, "largest_force_ev_per_angstrom": 0.017, "relaxed_positions_of_atoms_that_moved_over_0.15_angstrom": {"Al42": [3.57, 3.27, 6.45], "Al45": [4.08, 5.83, 2.16], "Al50": [5.1, 4.66, 4.38], "Al52": [6.91, 8.98, 0.43], "N69": [2.31, 2.94, 5.17], "N76": [5.19, 8.33, 0.34], "N99": [3.56, 4.22, 2.74], "Cu109": [6.17, 6.97, 1.34]}}, {"charge": "−1", "unpaired_electrons": 0, "carriers": "some trapped elsewhere in the film", "lowest_of_the_charges_tried_at_fermi_levels": "above 2.91 eV", "formation_energy_in_r2scan_ev": 5.21, "correction_included_in_hse06_ev": 0.07, "bonds_of_the_added_Cu": "N at 1.92, N at 1.93, Al at 2.38, Al at 2.69 Å", "shortest_new_or_shortened_unbridged_contacts_between_the_films_cations": ["Al42–Al50 at 2.63 Å"], "trapped_pairs": [{"what": "a pair of electrons", "mainly_on": [{"atom": "Al50", "share": 0.29, "from_the_added_atom_angstrom": 4.0, "bonds": "N at 1.86, N at 1.96, N at 2.12, Al at 2.63 Å"}, {"atom": "Al42", "share": 0.14, "from_the_added_atom_angstrom": 6.5, "bonds": "N at 1.85, N at 1.96, N at 2.02, N at 2.25, Al at 2.63 Å"}, {"atom": "N69", "share": 0.1, "from_the_added_atom_angstrom": 6.7, "bonds": "Al at 1.79, Al at 1.84, Al at 1.85 Å"}]}], "other_minima": [{"uncorrected_energy_over_this_in_hse06_ev": 0.22, "unpaired_electrons": 0}], "unpaired_electrons_tried_in_either_method": [0], "starts": {"HSE06": 3, "r²SCAN": 21}, "largest_force_ev_per_angstrom": 0.015, "relaxed_positions_of_atoms_that_moved_over_0.15_angstrom": {"Al7": [3.56, 3.76, 0.74], "Al19": [2.04, 4.18, 3.85], "Al22": [5.89, 7.18, 6.74], "Al32": [1.89, 3.94, 8.26], "Al42": [3.64, 3.37, 6.26], "Al45": [3.96, 5.7, 2.23], "Al50": [5.25, 4.72, 4.68], "Al52": [6.9, 8.95, 0.46], "N64": [5.03, 6.44, 5.36], "N69": [2.21, 2.91, 5.18], "N80": [5.71, 5.79, 2.91], "N83": [1.98, 3.58, 10.13], "N90": [6.79, 3.55, 4.37], "N99": [3.27, 4.1, 2.47], "Cu109": [6.03, 6.94, 1.41]}}]}